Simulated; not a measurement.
{"formula": "C10H2I2O2S2", "space_group": "P2_1/c", "property": "Bader charges", "method": {"name": "r²SCAN+rVV10, with Bader's analysis of the density", "program": "our DFT code", "known_error": "In our tests on over 100 crystals, our DFT code's and VASP's mean charges of an element differed by 0.01 e in the median, and by about 0.3 e at most, in perchlorates, where our DFT code's match a calculation with all the electrons."}, "notes": ["Sites are numbered by element in the order of the structure's list, and are given only where an element's atoms differ by 0.05 e or more.", "A Bader charge is not an oxidation state: in a salt it's usually smaller, and in an alloy it also counts how the atoms share the space.", "Our own script averages the atoms' charges, and gives any maximum of the density on a bond between two like atoms of a non-metal or metalloid to those atoms.", "The values leave out spin–orbit coupling."], "caution": "The crystal's structure or ground state is in some doubt; see the notes after the results.", "values": {"mean_charges_e": {"C": 0.08, "H": 0.17, "O": -1.17, "S": 0.38, "I": 0.24}, "charges_of_unlike_sites_e": {"C1": -0.46, "C2": -0.01, "C3": 0.04, "C4": -0.25, "C5": 1.06}, "mean_basin_volumes_Å3": {"C": 9.9, "H": 5.2, "O": 18.3, "S": 25.3, "I": 45.2}}, "structure": {"cell": {"a": 4.109, "b": 6.634, "c": 21.345, "beta": 99.88}, "sites": [["C", "4e", 0.0635, 0.1608, 0.1267], ["C", "4e", 0.0704, 0.6839, 0.9703], ["C", "4e", 0.1131, 0.6442, 0.4339], ["C", "4e", 0.1376, 0.0409, 0.563], ["C", "4e", 0.2311, 0.6481, 0.0368], ["H", "4e", 0.2701, 0.5171, 0.4503], ["O", "4e", 0.4301, 0.7339, 0.5665], ["S", "4e", 0.2783, 0.1166, 0.6396], ["I", "4e", 0.0644, 0.5457, 0.6991]], "relaxed_in": "r²SCAN+rVV10", "starting_structure": "a measured one from the Crystallography Open Database"}, "ground_state": {"method": "r²SCAN+rVV10", "program": "our DFT code", "energy_above_hull_meV_per_atom": 322, "magnetic_order": "none"}, "notes_on_the_results": {"notes": ["The remaining notes are on the crystal's structure and ground state.", "In our tests on crystals of molecules, so narrow a gap in r²SCAN+rVV10 was typically 25 to 40% narrower than HSE06's, which may itself be too narrow."]}, "run_times": {"this_property": ["Our DFT code, r²SCAN+rVV10 single point with Bader charges (36 atoms, 80 k-points): 20 s on 16 vCPUs (AMD EPYC)."]}}